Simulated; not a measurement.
{"formula": "LaCu3Al5", "space_group": "Cmcm", "property": "optical response and colour of a metal", "method": {"name": "r²SCAN", "program": "dft", "known_error": "In our tests on 21 metals, its reflectance near 633 nm missed the measured one by 4 percentage points in the median, but by 19 to 28 in copper, TiN and AuAl₂, and in an earlier test by 38 in VN."}, "notes": ["The spectrum is that of independent particles, without local fields or spin–orbit coupling. The free electrons' damping isn't calculated, but taken as 0.1 eV. The transitions between bands are smeared by 0.1 eV, and their lifetimes, which would smooth peaks and dips, are left out.", "A reflectance is a flat surface's at normal incidence, and the colour is that of its mirror reflection in daylight. They and ε are means over polarisations. The film is free-standing and has that mean ε, and the sunlight is AM1.5G. The sphere is far smaller than the wavelength, and a value for a range is a mean over photon energy.", "r²SCAN puts the filled d bands of Cu too high, so any transitions from them begin too low, in a true metal by some tenths of an eV. r²SCAN misplaces the f levels of La, so the transitions from or to them are unreliable.", "The lowest plasmon is taken as the first energy at which ε₁ rises through zero with an ε₂ under 2, or under 5 if that zero is sharp. The strongest peak of energy loss can lie far higher. Over 8 eV ε₁ often grazes zero, so the plasmon can be many eV wide, and another zero could have counted. Its energy hasn't been tested against measurement."], "values": {"unscreened_plasma_energy_of_free_electrons_eV": 3.42, "least_unscreened_plasma_energy_over_polarisations_eV": 2.45, "polarisation_of_plasmon_and_onset": "along a", "lowest_plasmon_eV": 14.09, "interband_onset_eV": null, "reflectance_percent": {"450 nm": 61, "550 nm": 61, "633 nm": 62, "650 nm": 63}, "permittivity_at_633_nm": {"ε1": -4.7, "ε2": 28}, "interband_ε2": {"0.5 eV": 61, "0.75 eV": 58, "1 eV": 42, "1.25 eV": 39, "1.5 eV": 39, "2 eV": 27, "3 eV": 17, "5 eV": 6.3}, "plasmonic_quality_−ε1/ε2_at_633_nm": 0.16, "colour_CIELAB": {"L*": 82, "a*": 0, "b*": 0, "C*": 0}, "sunlight_absorbed_by_an_opaque_piece_percent": 37, "daylight_through_a_10_nm_film_percent": 16, "width_of_hyperbolic_range_eV": 0.0, "absorption_of_a_small_sphere_in_water_um2_per_um3": {"400 to 700 nm": 12, "700 to 1350 nm": 3.7}, "mean_interband_ε2_from_800_to_2500_nm": 47}, "structure": {"cell": {"a": 3.981, "b": 12.491, "c": 12.48}, "sites": [["La", "4c", 0, 0.1611, 0.25], ["Cu", "4c", 0, 0.874, 0.25], ["Cu", "8f", 0, 0.3898, 0.5425], ["Al", "4a", 0, 0, 0], ["Al", "8f", 0, 0.1994, 0.5651], ["Al", "8f", 0, 0.4428, 0.1489]], "relaxed_in": "r²SCAN", "starting_structure": "a calculated one from the Alexandria database"}, "ground_state": {"method": "r²SCAN", "program": "dft", "energy_above_hull_meV_per_atom": 51, "magnetic_order": "none"}, "notes_on_the_results": {"notes": ["The free electrons' plasma energy is 3.42 eV (4.7 along a, 2.4 along b and 2.6 along c). The plasmon is given for light polarised along a, where the crystal conducts best. That polarisation's ε₁ first rises through zero at 1.03 eV, but with an ε₂ of 31 that is too damped to count as a plasmon. The lowest zero that is sharp, or has little loss, is the plasmon at 14.09 eV.", "For light polarised along a, the ε₂ of the transitions between bands is already over 1 at 0.3 eV, the lowest energy that is looked at, so no onset is given. A clear window, in which it stays under 1 just above the plasmon, is looked for only where the plasmon lies under 5 eV.", "At 633 nm, depending on the polarisation, it reflects 62% along a, 61% along b and 64% along c, a contrast of 3 points.", "The absorption of a small sphere of it in water has no strong, clear peak between 0.5 and 5 eV, but rises to 80 μm² per μm³ by 5 eV. The sphere's plasmon needs ε₁ near −3.5 and a small ε₂.", "From 0.3 eV, the lowest energy that is looked at, to 1.04 eV, ε₁ is negative for one polarisation and positive for another, and that is the widest of several such stretches. But to count as hyperbolic it has to be larger in size than ε₂ in both, and no such range is 0.05 eV wide. Within that stretch it comes nearest at 0.50 eV, where ε is −62 + 57i along a, 34 + 70i along b and 13 + 84i along c."]}, "run_times": {"this_property": ["r²SCAN single point with independent-particle optics (18 atoms, 192 k-points, 200 bands, k·p interpolation between the k-points): 1.8 min on 16 vCPUs (AMD EPYC)."]}}